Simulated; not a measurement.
{"formula": "Am", "space_group": "Fm-3m", "property": "Bader charges", "method": {"name": "r²SCAN, with Bader's analysis of the density", "program": "our DFT code", "known_error": "In our tests on over 100 crystals, our DFT code's and VASP's mean charges of an element differed by 0.01 e in the median, and by about 0.3 e at most, in perchlorates, where our DFT code's match a calculation with all the electrons."}, "notes": ["A Bader charge is not an oxidation state: in a salt it's usually smaller, and in an alloy it also counts how the atoms share the space.", "Our own script averages the atoms' charges, and gives any maximum of the density on a bond between two like atoms of a non-metal or metalloid to those atoms.", "Electrons between the atoms, as in an electride, count as an atom's unless the density has a maximum there.", "The values leave out spin–orbit coupling.", "The remaining notes are on the crystal's structure and ground state.", "A partly filled 5f shell has several states in r²SCAN, and a calculation can end in one that is up to 0.1 eV per atom above the lowest, with another gap and another ranking of the magnetic orders. In our tests, r²SCAN's volumes for metals with moments on americium ran from 4 to 15% too large. In our tests against measurement, r²SCAN bound trivalent americium too weakly, by about 0.8 eV for each Am atom, and tetravalent by 0.4. So it can make americium divalent where it really isn't.", "The ground state's moments on americium are the spins alone, without the orbital moments that spin–orbit coupling brings. In trivalent americium, the usual kind, the orbital moment cancels the spin, so americium may really have no moment.", "DFT can miss strong correlation in the 5f bands of americium, so the real states at the Fermi level may be quite different.", "r²SCAN can give a metal moments that are too large, or that the real one lacks, and can choose the wrong order."], "caution": "The crystal's structure or ground state is in some doubt; see the notes after the results.", "values": {"mean_charges_e": {"Am": 0.0}, "mean_basin_volumes_Å3": {"Am": 33.7}}, "structure": {"cell": {"a": 5.13}, "sites": [["Am", "4a", 0, 0, 0]], "relaxed_in": "r²SCAN", "starting_structure": "a measured one from the Crystallography Open Database"}, "ground_state": {"method": "r²SCAN", "program": "our DFT code", "energy_above_hull_meV_per_atom": 0, "magnetic_order": "antiferromagnetic"}, "notes_on_the_results": {"notes": ["The remaining notes are on the crystal's structure and ground state.", "Its volume ends 15% larger than in the measured structure from which it began, which is beyond the usual error.", "A non-collinear magnetic order, of which none was calculated, is likely to be lower.", "In its magnetic order, a distortion strains the crystal by up to 0.2% and shifts atoms by up to 0.02 Å, which is averaged out in the structure that is given.", "Spin–orbit coupling takes the ground state's density of states at the Fermi level from 1.01 to 1.68 per eV per atom. So large a change may come from a sharp peak, and is then unreliable."]}, "run_times": {"this_property": ["Our DFT code, r²SCAN single point with Bader charges (4 atoms, 2,000 k-points, spin-polarised): 52 s on 16 vCPUs (AMD EPYC)."]}}